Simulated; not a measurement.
{"formula": "NpPuO6Br2", "space_group": "C2/m", "property": "relaxed structure and formation energy", "method": {"name": "r²SCAN", "program": "dft", "known_error": "On compounds of Pa to Cm in our tests, with or without rVV10, it missed over 50 measured formation enthalpies by 0.07 to 0.08 eV per atom and 147 volumes by 2.2% on average."}, "notes": ["The values with spin–orbit coupling rest on a further run, with no atom moved and the spins started along c. All the others leave it out. With Pa to Cm we haven't tested the coupling's effect on the formation energy against measurement, and it can differ much between functionals and between programs.", "The hull is built from a list of measured and predicted phases of these elements, in the same method. Most of those were relaxed by a learned potential and then loosely by DFT, which in a few left the potential's cell as it was.", "In our tests the cohesive energies of Th to Cm missed by up to 1 eV per atom.", "The density takes Pu's mass number as 244.", "The states at the Fermi level are averaged over about 0.1 eV.", "A label such as O1 counts that element's sites, in the structure's order.", "Our list of phases has no other structure of this formula, so none was compared.", "A partly filled 5f shell has several states in r²SCAN, and a calculation can end in one that is up to 0.1 eV per atom above the lowest, with another gap and another ranking of the magnetic orders.", "The moments on plutonium are the spins alone, without the orbital moment, which opposes the spin and is usually as large or larger. The real moments on plutonium, and their order, may be quite different, or they may vanish.", "Neptunium and plutonium have no stable isotopes, so this crystal is radioactive.", "r²SCAN can give a metal moments that are too large, or that the real one lacks, and can choose the wrong order."], "caution": "Some of these results are doubtful; see the notes after them.", "structure": {"cell": {"a": 12.077, "b": 5.687, "c": 6.16, "beta": 90.78}, "sites": [["Np", "2a", 0, 0, 0], ["Pu", "2d", 0, 0.5, 0.5], ["Br", "4i", 0.2444, 0, 1.0008], ["O", "4i", 0.3571, 0, 0.506], ["O", "8j", 0.0008, 0.2304, 0.2176]], "relaxed_in": "r²SCAN", "before_relaxation": {"source": "a calculated one from the Alexandria database", "space_group": "C2/m", "cell": {"a": 12.08, "b": 5.686, "c": 6.206, "beta": 93.6}, "sites": [["Np", "2a", 0, 0, 0], ["Pu", "2d", 0, 0.5, 0.5], ["Br", "4i", 0.2425, 0, 0.9921], ["O", "4i", 0.3535, 0, 0.4845], ["O", "8j", 0.0029, 0.234, 0.2186]]}}, "values": {"formation_energy_eV_per_atom": -2.176, "energy_above_hull_meV_per_atom": 89, "cohesive_energy_eV_per_atom": 4.91, "band_gap_eV": 0.0, "states_at_fermi_level_per_eV_per_atom": 0.4, "unenhanced_sommerfeld_coefficient_mJ_per_K2_per_mol_of_atoms": 0.94, "density_g_per_cm3": 5.79, "volume_Å3_per_atom": 21.15, "magnetic_order": "ferromagnetic", "kind_of_order_is_decided_in_this_method": false, "net_moment_μB_per_formula_unit": 2.17, "formation_energy_with_spin_orbit_eV_per_atom": -2.23, "band_gap_with_spin_orbit_eV": 0.0, "states_at_fermi_level_with_spin_orbit_per_eV_per_atom": 0.35, "dimensions_of_bonding": 3, "is_polar": false, "nearest_neighbours_Å": {"Pu–O": 1.73, "Np–O": 1.87, "Br–Br": 2.85}, "neighbours": {"Np": "4 O at 1.87 Å and 2 Br at 2.95 Å [NpO₄Br₂ octahedron, uneven bonds]", "Pu": "6 O (2 at 1.73 and 4 at 2.32 Å, the nearest two 180° apart) [PuO₆ octahedron, uneven bonds, angles 83 to 97°]", "Br": "2 Br at 2.85 Å and 1 Np at 2.95 Å", "O1": "1 Pu at 1.73 Å", "O2": "1 Np at 1.87 Å and 1 Pu at 2.32 Å"}, "lowest_mixture_of_other_formulas": [{"formula": "NpO3", "space_group": "I4/mcm", "share_of_atoms": 0.4, "formation_energy_eV_per_atom": -2.971, "structure_is_by_analogy": true}, {"formula": "PuO2", "space_group": "Fm-3m", "share_of_atoms": 0.3, "formation_energy_eV_per_atom": -3.581, "structure_is_from": "the Materials Project"}, {"formula": "Br2", "share_of_atoms": 0.2}, {"formula": "O2", "space_group": "C2/m", "share_of_atoms": 0.1, "formation_energy_eV_per_atom": -0.028, "structure_is_from": "the Materials Project"}], "energy_above_that_mixture_meV_per_atom": 89}, "notes_on_the_results": {"notes": ["DFT reaches this structure both by itself and after a learned potential has taken the relaxation's first steps. No distortion of lower symmetry was looked for, except any that an order of spins or orbitals brings, so the crystal may be unstable against one.", "Through its 2 Br and 4 O, Np shares corners with 4 Pu. Through its 6 O, Pu shares corners with 4 Np.", "The formation energy is relative to α-Np, distorted δ-Pu (not its usual form, antiferromagnetic in r²SCAN, unlike the real metal), solid Br₂ and O₂ molecules.", "The magnetic order is undecided, since the lowest states are too close to rank with confidence.", "r²SCAN puts the filled 5f levels of neptunium and plutonium too high and the empty ones too low, which can close a gap, and then makes its magnetic order unreliable. Such salts are usually insulators, so the real crystal may well have a gap."]}, "run_times": {"relaxation_and_ground_state": ["The learned potential PET-OMat, first guess at the structure, which DFT may not use (10 atoms): 8 s on 4 vCPUs (Intel Xeon).", "r²SCAN single point, 3 runs (10 atoms): from 54 s (144 k-points, light settings) to 75 s (48 k-points, spin-polarised) on 4 vCPUs (Intel Xeon), summing to 3.2 min.", "r²SCAN single point, 16 runs (spin-polarised): from 11 s (10 atoms, 144 k-points, light settings) to 3.1 min (20 atoms, 72 k-points, light settings) on 16 vCPUs, summing to 16 min.", "r²SCAN relaxation, 7 runs (spin-polarised): from 64 s (10 atoms, 90 k-points, 5 steps) to 10 min (20 atoms, 192 k-points, 6 steps) on 16 vCPUs, summing to 35 min.", "r²SCAN single point with band energies (10 atoms, 384 k-points, bands at 320 k-points, spin-polarised): 1.7 min on 16 vCPUs (Intel Xeon).", "r²SCAN single point with density of states (10 atoms, 90 k-points, 720-point k-mesh for the density of states, spin-polarised): 40 s on 16 vCPUs (Intel Xeon).", "r²SCAN+SOC single point with density of states (10 atoms, 90 k-points, 720-point k-mesh for the density of states): 4.8 min on 16 vCPUs (Intel Xeon).", "Together these used 16 vCPU-hours."]}}